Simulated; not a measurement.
{"formula": "PbSn2Br6", "space_group": "R-3m", "property": "relaxed structure and formation energy", "method": {"name": "r²SCAN+rVV10", "program": "dft", "known_error": "On layered crystals in our tests, it missed measured formation enthalpies by 0.08 eV per atom and volumes by 1.9% on average. Its competing phases and elements may have used any of our builds. Put on one zero, their energies agreed within 0.13 meV per atom in nine of ten, but about one magnetic run in fifty ended in another state."}, "notes": ["A learned potential took the relaxation's first steps, and DFT finished it. No distortion of lower symmetry was looked for, except any that an order of spins or orbitals brings, so the crystal may be unstable against one.", "The values with spin–orbit coupling rest on a further run, with no atom moved. All the others leave it out. In our tests on four compounds of Pb, formation energies lay 0.12 eV per atom below measured enthalpies on average without the coupling, and 0.03 below with it.", "The hull is built from a list of measured and predicted phases of these elements, in the same method. Most of those were relaxed by a learned potential and then loosely by DFT, which in a few left the potential's cell as it was.", "Without spin–orbit coupling, which lowers free atoms of Tl, Pb, Bi and Po, the cohesive energy is too high.", "A label such as Br1 counts that element's sites, in the structure's order.", "Through its 6 Br, Pb shares edges with 6 Pb. Through its 6 Br, Sn shares edges with 6 Sn.", "The formation energy is relative to fcc Pb, grey Sn and solid Br₂.", "Our list of phases has no other structure of this formula, so none was compared.", "Without spin–orbit coupling, the gap in r²SCAN+rVV10 of a halide of Tl or Pb is typically about 10% too narrow.", "With spin–orbit coupling a gap in r²SCAN+rVV10 is usually too narrow, so it needn't be nearer the real one than the gap without."], "structure": {"cell": {"a": 4.338, "c": 56.693}, "sites": [["Pb", "3a", 0, 0, 0], ["Sn", "6c", 0, 0, 0.4448], ["Br", "6c", 0, 0, 0.0824], ["Br", "6c", 0, 0, 0.1928], ["Br", "6c", 0, 0, 0.3032]], "relaxed_in": "r²SCAN+rVV10", "before_relaxation": {"source": "a calculated one from the Open Quantum Materials Database", "space_group": "R-3m", "cell": {"a": 4.425, "c": 59.426}, "sites": [["Pb", "3a", 0, 0, 0], ["Sn", "6c", 0, 0, 0.4445], ["Br", "6c", 0, 0, 0.0837], ["Br", "6c", 0, 0, 0.1946], ["Br", "6c", 0, 0, 0.3049]]}}, "values": {"formation_energy_eV_per_atom": -0.857, "energy_above_hull_meV_per_atom": 49, "cohesive_energy_eV_per_atom": 2.96, "band_gap_eV": 2.21, "gap_is_direct": false, "least_direct_gap_eV": 2.39, "density_g_per_cm3": 4.98, "volume_Å3_per_atom": 34.22, "magnetic_order": "none", "formation_energy_with_spin_orbit_eV_per_atom": -0.818, "band_gap_with_spin_orbit_eV": 1.99, "least_direct_gap_with_spin_orbit_eV": 2.15, "dimensions_of_bonding": 2, "is_polar": false, "nearest_neighbours_Å": {"Sn–Br": 3.0, "Pb–Br": 3.03}, "neighbours": {"Pb": "6 Br at 3.03 Å [PbBr₆ octahedron]", "Sn": "6 Br at 3.00 Å [SnBr₆ octahedron]", "Br1": "3 Sn at 3.00 Å", "Br2": "3 Sn at 3.00 Å", "Br3": "3 Pb at 3.03 Å"}, "lowest_mixture_of_other_formulas": [{"formula": "SnBr2", "space_group": "Pnma", "share_of_atoms": 0.667, "formation_energy_eV_per_atom": -0.832, "structure_is_from": "the Materials Project"}, {"formula": "PbBr2", "space_group": "Pnma", "share_of_atoms": 0.333, "formation_energy_eV_per_atom": -1.055, "structure_is_from": "the Materials Project"}], "energy_above_that_mixture_meV_per_atom": 49}, "notes_on_the_results": {"notes": ["The strongest bonds, judged by their lengths, form layers, and the shortest contact between those is Br–Br at 3.88 Å.", "No moments survive from a start with parallel spins.", "The band gap is indirect, from a point near k = (0.32, 0.32, 1.5) to the zone-boundary point k = (0, 0, 1.5). The least direct gap lies at the zone-boundary point k = (0, 0, 1.5). Here k is in the reciprocal axes of the conventional cell."]}, "run_times": {"relaxation_and_ground_state": ["The learned potential PET-MAD, first guess at the structure, which DFT may not use (9 atoms): 14 s on 4 vCPUs (Intel Xeon).", "r²SCAN+rVV10 single point, 2 runs (9 atoms): 5 s (25 k-points) and 12 s (49 k-points, spin-polarised) on 4 vCPUs.", "r²SCAN+rVV10 relaxation (9 atoms, 49 k-points, 6 steps): 18 s on 4 vCPUs (Intel Xeon).", "r²SCAN+rVV10 relaxation (9 atoms, 169 k-points, 2 steps): 12 s on 16 vCPUs (AMD EPYC).", "r²SCAN+rVV10 single point with band energies, 3 runs (9 atoms, 49 k-points): from 6 s (bands at 8 k-points) to 8 s (bands at 29 k-points) on 4 vCPUs (AMD EPYC), summing to 21 s.", "r²SCAN+rVV10+SOC single point with band energies, 2 runs (9 atoms, 25 k-points): 4 s (bands at 10 k-points) and 8 s (with a search for the band edges over many further k-points) on 16 vCPUs.", "Together these used 11 vCPU-minutes."]}}